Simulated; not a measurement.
{"formula": "BiInS3", "space_group": "Pnma", "property": "point defect", "of": {"defect": "interstitial S"}, "method": {"name": "r²SCAN+rVV10 supercell at one k-point, searched from several starting structures in PBEsol, corrected for its size, and set against HSE06's band edges", "program": "VASP 6.6.1, with our DFT code for the band edges and the permittivity, and pydefect 0.10.1 for the correction", "known_error": "This sort of defect wasn't checked systematically, but donors' levels deeper than 0.1 eV were 0.4 eV from measured ones on average, and anion vacancies' 0.6 eV; formation energies were 0.5 eV off for Schottky and Frenkel pairs, nearly all in halides, and a like calculation of neutral oxygen vacancies was 0.8 eV off."}, "notes": ["Charges from +4 to −2 were calculated, in a supercell of 60 atoms whose images lie 10.1 Å apart. There, at one mean-value k-point, away from Γ, VASP relaxed 24 defect structures with PBEsol, and then, with r²SCAN+rVV10, the best at each charge that the defect held. A relaxation stops, often at its first step in the second functional, once it is predicted to gain under 4 meV more in the first or 8 meV in the second, and that gain is counted. One that runs out of steps may have up to 50 meV left. The size correction (after Kumagai and Oba) uses a static permittivity of 18 to 35 by axis.", "Each charge's spin was chosen in PBEsol, at a k-point that splits degenerate levels, so a higher one may be the true one. Only its likeliest places were calculated, so a lower one may have been missed. Only the nearest neighbours are listed, so longer bonds may be left out.", "The remaining notes are on the crystal's structure and ground state.", "Without spin–orbit coupling, the gap in r²SCAN+rVV10 of a compound of Pb, Bi or Po can be far wider than the real one, as it is in PbTe and Bi₂Te₃.", "With spin–orbit coupling a gap in r²SCAN+rVV10 is usually too narrow, so it needn't be nearer the real one than the gap without."], "caution": "Some of these results are doubtful; see the notes after them.", "values": {"host_band_gap_eV": 2.17, "stable_charges": [4, 2, 0], "further_charges_may_be_stable": true, "transition_levels": [{"charges": "+4/+2", "above_valence_band_eV": 0.53, "below_conduction_band_eV": 1.64}, {"charges": "+2/0", "above_valence_band_eV": 0.93, "below_conduction_band_eV": 1.24}], "formation_energy_with_fermi_level_at_valence_band_top_eV": {"+4": -1.81, "+3": -0.86, "+2": -0.75, "+1": 0.52, "0": 1.11, "-2": 6.07}, "formation_energy_with_fermi_level_in_mid_gap_eV": 1.11, "growth_for_these_energies": {"favours_the_defect": "most", "chemical_potentials_from_elements_at_0_K_eV": {"S": 0.0}, "in_equilibrium_with": ["elemental S"]}, "opposite_growth": {"chemical_potentials_from_elements_at_0_K_eV": {"S": -0.79}, "in_equilibrium_with": ["elemental Bi", "solid Bi₃In₄S₁₀ from the Materials Project"], "adds_to_formation_energy_eV": 0.79}, "capture_of_a_carrier": {"charge_before": 4, "captures": "electron", "zero_phonon_line_eV": 1.22, "relaxation_energy_eV": 0.69, "mean_phonon_energy_meV": 24, "huang_rhys_factor": 28.4, "classical_barrier_to_nonradiative_capture_eV": 0.1, "emission_peak_if_radiative_eV": 0.52, "emission_width_at_300_K_eV": 0.46}}, "structure": {"cell": {"a": 9.333, "b": 3.903, "c": 13.11}, "sites": [["Bi", "4c", 0.0166, 0.25, 0.155], ["In", "4c", 0.1571, 0.25, 0.5428], ["S", "4c", 0.1605, 0.25, 0.9776], ["S", "4c", 0.3053, 0.25, 0.7095], ["S", "4c", 0.4965, 0.25, 0.1153]], "relaxed_in": "r²SCAN+rVV10", "starting_structure": "a calculated one from the Alexandria database"}, "ground_state": {"method": "r²SCAN+rVV10", "program": "our DFT code", "energy_above_hull_meV_per_atom": 0, "magnetic_order": "none"}, "notes_on_the_results": {"notes": ["Aligned by the mean electrostatic potential, HSE06's valence-band top lies 0.31 eV below r²SCAN+rVV10's, and its conduction-band bottom 0.15 eV above r²SCAN+rVV10's, whose gap is 1.72 eV with the supercell's settings. These values leave out spin–orbit coupling, which narrows the ground state's gap by 0.32 eV. Unless it is said below, a deep level stays put while those edges move, so its depth changes by that edge's shift.", "The level (+4/+2) takes more than one electron at once (negative U), and there the charge +3 lies 0.43 eV higher. The level (+2/0) takes more than one electron at once (negative U), and there the charge +1 lies 0.34 eV higher. No negative state was found to be stable in the gap (though the crossing (0/−2) lies only 0.31 eV inside the conduction band).", "At a charge of 0, it has 1 S at 2.02 Å. At a charge of +2, it has 2 S at 2.03 to 2.08 Å. At a charge of +4, it has 3 S at 2.07 Å.", "At a charge of −2 it or the atoms near it can rearrange, but the best such structure that was found misses being stable by 0.61 eV where it comes nearest: it has 1 In at 2.42 Å, 3 Bi at 2.65 to 2.91 Å and 1 S at 2.91 Å, and 2 S atoms have moved 1.1 Å away from it.", "At a charge of +4 the defect can capture an electron from the conduction-band bottom, which frees 1.22 eV. The atoms then move, by 4.9 amu^½ Å in mass-weighted distance, and give 0.69 eV to phonons, so the emission peaks at 0.52 eV. Of that relaxation, 0.11 eV is the correction for the cell's size, mostly for the ions' polarisation beyond it. The motion and its forces are only those within the cell. By the forces that set off that motion, the phonons' mean energy is 24 meV, and so the Huang–Rhys factor is 28. That makes the band 0.31 eV wide at half its height in the cold, and 0.46 eV at 300 K. The two states' parabolas cross 0.10 eV up, which is the classical barrier to capture without light. Any error in HSE06's gap passes into these energies. This capture is at the level (+4/+3), 0.96 eV above the valence-band top and 1.22 eV below the conduction-band bottom. That isn't among the levels above, since the state at a charge of +3 misses being stable by 0.43 eV where it comes nearest. In that state, with one unpaired electron and 71% of the atoms' spin on four S, it has 3 S at 2.10 to 2.25 Å. Stiff modes rule the phonons' mean energy, so the Huang–Rhys factor is a lower bound. In our tests in GaN, this method's emission peaks were 0.15 to 0.9 eV too low.", "The search stops at a charge of +4, though the defect has more electrons to lose. So a level may be missing, and the formation energy too high where the Fermi level is low.", "With the Fermi level less than 0.45 eV above the valence-band top its energy is below zero, so it would form until it had pushed the Fermi level back.", "The remaining notes are on the crystal's structure and ground state.", "Learned potentials relaxed some other structures of this formula and put them higher, and DFT didn't calculate them, so one may still be lower."]}, "run_times": {"this_property": ["Our DFT code, r²SCAN single point, 2 runs (20 atoms): 10 s (20 k-points) and 20 s (84 k-points) on 4 vCPUs (AMD EPYC).", "Our DFT code, r²SCAN single point with band energies, 2 runs (20 atoms, 20 k-points): 10 s (bands at 32 k-points) and 13 s (bands at 67 k-points) on 16 vCPUs (AMD EPYC).", "Our DFT code, r²SCAN single point with band energies, 3 runs (20 atoms): from 15 s (20 k-points, bands at 10 k-points) to 16 s (20 k-points, bands at 17 k-points) on 4 vCPUs (AMD EPYC), summing to 46 s.", "Our DFT code, HSE06 single point with band energies (20 atoms, 24 k-points, bands at 3 k-points): 90 s on 32 vCPUs (AMD EPYC).", "Our DFT code, r²SCAN DFPT Γ-point phonons, permittivity and Born charges with their ground state (20 atoms, 36 k-points, further k-points of its own for the field's response): 70 s on 16 vCPUs (AMD EPYC).", "pydefect, finite-size charge corrections, 26 runs: 2 to 4 s each on 4 vCPUs, summing to 65 s.", "Its runs, timed or not, include those on the perfect crystal, and any on an element, but not those behind its hull of competing phases."]}}